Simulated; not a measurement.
{"formula": "CoAuO2", "space_group": "R-3m", "property": "effective masses", "method": {"name": "r²SCAN+U without spin–orbit coupling or phonons, as the bare bands' conductivity masses, averaged over each edge's carriers at 300 K", "program": "The DFT code and BoltzTraP2 26.3.1", "known_error": "We have no test on the edges of a gap that may lie between d levels, whose masses depend strongly on the functional and the U."}, "notes": ["A carrier's mass is the harmonic mean over directions.", "The distance to the next band is the least at one k-point, among the states within 0.1 eV of the edge.", "Spin–orbit coupling on its heavy atoms can change the masses markedly.", "Coordinates of k are in the reciprocal axes of the conventional cell.", "The remaining notes are on the crystal's structure and ground state.", "In a compound of low-spin Fe, Co or Ni without moments, the gap in r²SCAN+U can be too wide as well as too narrow.", "With spin–orbit coupling a gap in r²SCAN+U is usually too narrow, so it needn't be nearer the real one than the gap without."], "caution": "Some of these results are doubtful; see the notes after them.", "structure": {"cell": {"a": 2.891, "c": 18.217}, "sites": [["Co", "3a", 0, 0, 0], ["Au", "3b", 0, 0, 0.5], ["O", "6c", 0, 0, 0.3855]], "relaxed_in": "r²SCAN+U (U = 2.3 eV on Co)", "starting_structure": "a calculated one from the Materials Project"}, "values": {"electron_mass_mₑ": 0.79, "electron_masses_by_direction_mₑ": {"in the ab plane": 0.88, "along c": 0.65}, "electron_density_of_states_mass_mₑ": 2.7, "effective_density_of_conduction_states_at_300_K_per_cm3": 1.1e+20, "conduction_bottom_at": "near k = (0, 0.34, 0.89)", "distance_to_the_next_conduction_band_eV": 1.46, "hole_mass_mₑ": 0.58, "hole_masses_by_direction_mₑ": {"in the ab plane": 0.41, "along c": 2.9}, "hole_density_of_states_mass_mₑ": 2.4, "effective_density_of_valence_states_at_300_K_per_cm3": 9.5e+19, "valence_top_at": "zone-boundary point k = (0.5, 0, 0.5)", "distance_to_the_next_valence_band_eV": 1.45}, "ground_state": {"method": "r²SCAN+U", "program": "dft", "energy_above_hull_meV_per_atom": 0, "magnetic_order": "none"}, "notes_on_the_results": {"notes": ["The gap of these bands, 0.66 eV, is well under HSE06's with spin–orbit coupling, 1.24, but HSE06 can overstate the gaps of such compounds, so either may be the nearer."]}, "run_times": {"this_property": ["r²SCAN+U single point with band energies, 6 runs (4 atoms, 1,024 k-points): from 8 s (bands at 1 k-point) to 11 s (bands at 320 k-points) on 4 vCPUs (AMD EPYC), summing to 59 s.", "BoltzTraP2, band interpolation and Boltzmann transport (4 atoms, 2 bands, 655 irreducible k-points): 16 s on 4 vCPUs (Intel Xeon).", "Together these used 5.0 vCPU-minutes."]}}